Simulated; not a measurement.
{"material": "amorphous SiO₂/largely crystalline HfO₂ with an oxide layer of 50% W and 50% Zr", "family": "dipole layers between amorphous silica and largely crystalline hafnia", "design": {"dopant": "W", "codopant": "Zr", "share": 50}, "added_cations_1e14_per_cm2": {"W": 3.63, "Zr": 3.63}, "method": "Learned potentials made this structure. NEP89 quenched the two films, and PET-MAD relaxed them, and then, with every mass set to 25 u, melted the middle of the stack at 5000 K, held it at 3200 K for 4.5 ps, cooled it to 1400 K in 9 ps and then to 100 K, and relaxed it. r²SCAN at 500 eV (PAW, Γ point, dipole correction) then relaxed it for up to 12 steps, towards 0.12 eV/Å. Atoms tagged 0 stayed where the potentials put them, and those tagged 2 moved as one body. The undoped stacks' and crystalline oxides' values were calculated beforehand in the DFT code, with the same PAW files. A threshold shift is the vacuum step of a blank, which is the same stack with a layer of HfO₂, less this stack's.", "check_against_measurements": "This method missed its check: for six elements, differences between mean shifts were 0.32 V off, where 0.25 was allowed and predicting no change gives 0.44. That supports a large change's direction, and not its size. The other quantities are unchecked. No measured shift was compared for W. No measured shift was compared for Zr.", "limits": "There is no silicon channel, gate metal or fixed charge, and the layer was put at the interface by hand. The potentials have no explicit long-range electrostatics. PET-MAD's energies favour large dipoles more than r²SCAN's do, so it probably exaggerates differences between layers. The slab's free faces can set its gap. The melt's height is fixed by an assumed volume for each oxide, which the added thickness mostly repeats.", "note": "This is one small glass. Its step scatters from glass to glass by 0.6 to 1.2 V, depending on the layer, so only the mean of many is a prediction. A state's shares are as the DFT code divides it among the atoms, and another division would give other shares.", "zero_of_the_shifts": "The blank only adds HfO₂ to HfO₂, which should shift nothing, yet its vacuum step lies 0.26 ± 0.05 V from that of the stack with no layer, for an unknown cause. So the zero of these shifts is unsure by about that much, and those from the blank were mostly more negative than the measured ones. This layer's mean shift is negative from the blank and positive from the stack with no layer, so the calculation doesn't show which way it moves a threshold.", "threshold_shift_of_all_cells_V": {"mean": -0.053, "standard_error": 0.065, "cells": 128, "mean_from_the_stack_with_no_layer": 0.211}, "r2SCAN": {"vacuum_step_hafnia_less_silica_eV": -1.851, "slab_gap_eV": 3.092, "highest_filled_state_shares": {"O": 0.96, "Si": 0.01, "Hf": 0.01, "W": 0.0, "Zr": 0.01}, "lowest_empty_state_shares": {"O": 0.36, "Si": 0.01, "Hf": 0.03, "W": 0.56, "Zr": 0.03}, "threshold_shift_V": 1.055, "largest_force_left_eV_per_angstrom": 0.165, "dopants": {"W": {"effective_coordination_number": 4.61, "oxygen_bond_angstrom": 1.847, "share_of_its_oxygens_on_Si": 0.16, "share_of_its_oxygens_on_Hf": 0.63}, "Zr": {"effective_coordination_number": 5.04, "oxygen_bond_angstrom": 2.089, "share_of_its_oxygens_on_Si": 0.33, "share_of_its_oxygens_on_Hf": 0.56}}, "Si_O_Si_bridges": 43, "oxygens_on_one_Si": 10, "O_O_bonds": 0}, "structure_from_the_learned_potentials": {"cell_angstrom": [10.5, 10.5, 30.0], "elements": "O Si O O Si O O O Si O O O Si Si O O Si O O Si Si Si O O O O O O O Si Si O O Si O Si Si O Si O O O O O O O Si O O Si O Si O Si O Si O O O Si O O O Si O O Si Si O O O O O O Hf O O Hf O Hf O Hf O O Hf O O O O O O Hf O O Hf Hf O O Hf O Hf O O O O O O Hf Hf Hf O Hf O Hf Hf O Hf O O O O Hf O O O Hf Hf O O Hf O O O Hf O O Hf O O O Hf O O O O O W O O O O O W W O O O Zr O O Zr O Zr O O O O Zr O O O W", "tags": "1110100111100111100000000110110111001101000010001111101001101001000010112221222212112121221121211111221121111122211211221122122112221211122212211111111111111111111111111111", "positions_angstrom": [[5.873, 4.263, 16.593], [8.084, 7.152, 12.136], [5.943, 6.129, 9.256], [5.727, 4.44, 7.439], [4.927, 8.872, 11.453], [9.86, 3.636, 6.04], [4.069, 10.345, 7.778], [7.641, 7.665, 10.633], [0.873, 1.167, 11.841], [6.803, 3.778, 9.735], [3.59, 3.102, 16.797], [3.89, 1.062, 5.436], [5.192, 7.603, 6.224], [6.149, 0.996, 10.905], [0.776, 5.175, 10.425], [3.095, 6.0, 9.426], [1.496, 6.338, 9.527], [2.062, 2.992, 5.788], [9.553, 6.292, 6.198], [6.739, 4.906, 8.597], [4.602, 10.347, 6.233], [10.162, 10.208, 6.666], [0.714, 2.523, 7.976], [4.682, 3.587, 5.352], [3.867, 2.398, 7.694], [8.82, 1.123, 15.197], [2.326, 1.697, 12.359], [0.279, 1.008, 5.868], [8.842, 2.24, 9.008], [8.445, 8.58, 9.53], [3.622, 2.554, 6.075], [1.178, 7.721, 10.376], [4.97, 1.638, 11.827], [7.708, 2.054, 15.971], [6.201, 0.14, 6.4], [4.479, 6.776, 9.067], [0.389, 8.85, 11.271], [0.345, 1.88, 10.493], [4.22, 1.172, 8.72], [3.198, 1.139, 9.961], [7.399, 4.626, 5.464], [4.439, 8.884, 5.526], [8.222, 4.952, 7.911], [5.248, 6.187, 5.429], [5.715, 1.236, 9.343], [1.017, 6.368, 7.905], [5.783, 4.693, 5.847], [9.318, 7.638, 8.533], [7.057, 6.102, 12.852], [10.139, 4.963, 11.58], [6.196, 9.895, 11.175], [3.527, 0.947, 11.564], [1.246, 10.21, 11.254], [8.778, 4.847, 6.364], [5.223, 7.915, 12.713], [7.301, 9.563, 6.903], [8.658, 9.953, 6.124], [0.062, 4.235, 12.975], [3.719, 9.868, 11.889], [10.303, 7.266, 7.289], [7.542, 1.746, 11.216], [10.142, 0.188, 8.22], [4.367, 7.405, 7.594], [8.08, 2.941, 10.242], [7.586, 9.566, 8.506], [0.325, 8.695, 6.635], [10.347, 1.604, 8.987], [0.586, 2.57, 6.36], [8.983, 3.995, 11.029], [6.732, 8.081, 6.501], [9.509, 9.313, 10.51], [4.532, 8.026, 10.137], [8.781, 9.396, 22.634], [5.282, 6.674, 22.833], [1.783, 8.148, 24.219], [1.932, 6.746, 19.822], [3.524, 1.752, 24.643], [0.028, 0.311, 23.113], [5.275, 4.144, 22.637], [0.029, 5.56, 23.12], [8.619, 1.794, 20.018], [5.284, 8.147, 24.224], [3.621, 5.29, 20.976], [2.039, 9.118, 19.124], [7.03, 0.31, 23.12], [7.688, 8.242, 19.848], [7.028, 1.749, 24.648], [5.85, 8.876, 15.057], [0.032, 9.443, 24.586], [1.78, 6.673, 22.831], [7.064, 5.54, 21.021], [8.799, 9.862, 20.459], [1.778, 1.424, 22.827], [8.727, 4.365, 19.412], [8.776, 2.896, 24.224], [1.345, 8.412, 20.823], [3.879, 8.62, 17.29], [3.512, 0.137, 20.941], [5.158, 10.116, 16.534], [3.091, 0.904, 18.108], [1.776, 2.896, 24.22], [7.035, 9.443, 24.596], [0.878, 4.336, 18.422], [0.679, 1.32, 18.107], [3.531, 7.004, 24.643], [9.13, 6.817, 18.03], [5.909, 3.387, 19.616], [7.565, 3.372, 20.653], [1.04, 4.935, 16.541], [4.566, 2.347, 18.435], [0.028, 1.749, 24.644], [3.53, 5.56, 23.118], [8.781, 6.674, 22.832], [1.92, 1.113, 19.786], [1.762, 4.512, 20.392], [8.779, 1.427, 22.831], [9.913, 2.711, 18.746], [0.003, 5.487, 21.021], [3.534, 9.446, 24.594], [0.033, 7.001, 24.647], [7.339, 6.628, 15.65], [8.742, 6.415, 20.061], [5.287, 9.394, 22.638], [5.28, 1.423, 22.834], [6.739, 8.885, 17.431], [8.783, 8.147, 24.221], [7.029, 5.559, 23.121], [3.137, 2.838, 19.752], [0.713, 2.69, 20.391], [3.529, 0.31, 23.117], [7.019, 4.192, 24.598], [1.786, 9.395, 22.633], [0.9, 10.38, 15.414], [5.276, 2.898, 24.222], [6.973, 0.081, 21.044], [9.979, 8.034, 20.608], [5.243, 9.762, 20.344], [8.77, 4.146, 22.64], [7.033, 7.0, 24.648], [1.776, 4.145, 22.637], [5.258, 5.963, 19.836], [0.021, 4.192, 24.594], [3.525, 4.195, 24.595], [6.782, 5.925, 18.501], [0.899, 2.936, 15.702], [7.935, 8.276, 13.35], [6.274, 7.312, 14.198], [2.651, 5.114, 15.384], [0.312, 10.453, 20.9], [1.556, 6.962, 17.087], [0.084, 8.749, 12.873], [4.701, 7.883, 19.956], [2.807, 7.512, 18.219], [4.345, 4.384, 15.484], [8.388, 2.783, 17.301], [9.196, 9.875, 18.432], [5.407, 0.412, 18.699], [2.051, 1.235, 16.349], [9.719, 4.924, 15.862], [5.02, 6.061, 14.75], [9.82, 3.1, 14.413], [7.831, 3.369, 14.962], [9.884, 9.943, 14.336], [3.88, 6.001, 18.259], [10.325, 1.272, 13.094], [3.695, 0.461, 15.577], [6.338, 1.304, 16.327], [7.71, 5.084, 16.861], [9.528, 6.435, 11.914], [4.531, 3.352, 14.167], [9.115, 8.79, 15.952], [8.439, 8.501, 17.56]]}, "structure_after_r2SCAN": {"cell_angstrom": [10.5, 10.5, 30.0], "elements": "O Si O O Si O O O Si O O O Si Si O O Si O O Si Si Si O O O O O O O Si Si O O Si O Si Si O Si O O O O O O O Si O O Si O Si O Si O Si O O O Si O O O Si O O Si Si O O O O O O Hf O O Hf O Hf O Hf O O Hf O O O O O O Hf O O Hf Hf O O Hf O Hf O O O O O O Hf Hf Hf O Hf O Hf Hf O Hf O O O O Hf O O O Hf Hf O O Hf O O O Hf O O Hf O O O Hf O O O O O W O O O O O W W O O O Zr O O Zr O Zr O O O O Zr O O O W", "tags": "1110100111100111100000000110110111001101000010001111101001101001000010112221222212112121221121211111221121111122211211221122122112221211122212211111111111111111111111111111", "positions_angstrom": [[5.956, 3.916, 16.45], [8.194, 7.042, 12.015], [5.948, 6.133, 9.251], [5.727, 4.44, 7.439], [4.961, 8.811, 11.43], [9.86, 3.636, 6.04], [4.069, 10.345, 7.778], [7.681, 7.594, 10.564], [0.93, 1.067, 11.731], [6.806, 3.779, 9.741], [3.696, 2.8, 16.308], [3.89, 1.062, 5.436], [5.192, 7.603, 6.224], [6.171, 0.934, 10.878], [0.832, 5.066, 10.314], [3.136, 5.932, 9.395], [1.543, 6.263, 9.466], [2.062, 2.992, 5.788], [9.553, 6.292, 6.198], [6.739, 4.906, 8.597], [4.602, 10.347, 6.233], [10.162, 10.208, 6.666], [0.714, 2.523, 7.976], [4.682, 3.587, 5.352], [3.867, 2.398, 7.694], [8.708, 0.8, 14.87], [2.346, 1.56, 12.378], [0.279, 1.008, 5.868], [8.837, 2.218, 8.993], [8.449, 8.576, 9.506], [3.622, 2.554, 6.075], [1.227, 7.655, 10.261], [5.011, 1.543, 11.835], [7.747, 1.806, 15.688], [6.201, 0.14, 6.4], [4.479, 6.776, 9.067], [0.462, 8.791, 11.122], [0.41, 1.894, 10.458], [4.22, 1.172, 8.72], [3.233, 1.118, 9.985], [7.399, 4.626, 5.464], [4.439, 8.884, 5.526], [8.222, 4.952, 7.911], [5.248, 6.187, 5.429], [5.726, 1.218, 9.331], [1.017, 6.368, 7.905], [5.783, 4.693, 5.847], [9.318, 7.638, 8.533], [7.16, 5.989, 12.721], [10.226, 4.846, 11.479], [6.231, 9.828, 11.14], [3.573, 0.86, 11.575], [1.308, 10.154, 11.06], [8.778, 4.847, 6.364], [5.301, 7.76, 12.603], [7.301, 9.563, 6.903], [8.658, 9.953, 6.124], [0.222, 4.081, 12.824], [3.758, 9.786, 11.907], [10.303, 7.266, 7.289], [7.555, 1.696, 11.188], [10.142, 0.188, 8.22], [4.367, 7.405, 7.594], [8.062, 2.905, 10.221], [7.586, 9.566, 8.506], [0.325, 8.695, 6.635], [10.347, 1.604, 8.987], [0.586, 2.57, 6.36], [9.006, 3.911, 11.021], [6.732, 8.081, 6.501], [9.528, 9.287, 10.486], [4.504, 8.029, 10.107], [9.1, 8.956, 22.17], [5.601, 6.234, 22.37], [2.102, 7.708, 23.756], [2.247, 6.377, 19.388], [3.843, 1.312, 24.179], [0.348, -0.129, 22.649], [5.594, 3.704, 22.173], [0.348, 5.12, 22.656], [8.96, 1.409, 19.568], [5.603, 7.707, 23.76], [3.912, 4.858, 20.527], [2.362, 8.762, 18.653], [7.349, -0.13, 22.657], [7.991, 7.844, 19.412], [7.347, 1.309, 24.184], [6.084, 8.752, 14.843], [0.351, 9.003, 24.123], [2.099, 6.233, 22.368], [7.383, 5.134, 20.582], [9.14, 9.485, 19.994], [2.098, 0.984, 22.364], [9.047, 3.971, 18.976], [9.095, 2.456, 23.76], [1.658, 8.065, 20.351], [4.128, 8.218, 16.834], [3.81, -0.299, 20.492], [5.161, 9.909, 16.291], [3.541, 0.49, 17.45], [2.095, 2.456, 23.757], [7.354, 9.003, 24.133], [1.144, 3.979, 17.972], [1.063, 0.95, 17.632], [3.851, 6.564, 24.179], [9.384, 6.43, 17.618], [6.216, 3.105, 19.184], [7.889, 2.98, 20.2], [1.212, 4.628, 16.105], [5.011, 2.135, 17.844], [0.348, 1.309, 24.18], [3.849, 5.12, 22.654], [9.1, 6.234, 22.369], [2.349, 0.716, 19.222], [2.069, 4.082, 19.916], [9.098, 0.987, 22.367], [10.251, 2.308, 18.286], [0.33, 5.056, 20.562], [3.853, 9.006, 24.131], [0.352, 6.561, 24.184], [7.519, 6.45, 15.488], [9.068, 6.019, 19.621], [5.606, 8.954, 22.174], [5.599, 0.983, 22.37], [6.861, 8.682, 17.179], [9.102, 7.707, 23.757], [7.348, 5.119, 22.658], [3.473, 2.44, 19.16], [1.072, 2.251, 19.901], [3.848, -0.13, 22.654], [7.339, 3.752, 24.134], [2.105, 8.955, 22.17], [0.971, 10.173, 15.062], [5.595, 2.458, 23.759], [7.311, -0.325, 20.597], [10.302, 7.634, 20.142], [5.576, 9.374, 19.901], [9.09, 3.706, 22.176], [7.353, 6.56, 24.185], [2.096, 3.705, 22.174], [5.547, 5.567, 19.436], [0.341, 3.752, 24.13], [3.844, 3.755, 24.131], [7.081, 5.632, 18.138], [0.981, 2.644, 15.344], [8.084, 8.166, 13.213], [6.378, 7.16, 14.057], [2.792, 4.78, 14.896], [0.646, 10.052, 20.428], [1.827, 6.591, 16.668], [0.238, 8.581, 12.702], [4.986, 7.492, 19.506], [3.096, 7.105, 17.793], [4.508, 4.168, 15.192], [8.604, 2.432, 16.952], [9.416, 9.475, 17.999], [5.678, 0.197, 18.425], [2.292, 0.949, 15.806], [9.853, 4.645, 15.516], [5.144, 5.96, 14.711], [9.872, 2.861, 14.129], [7.871, 3.165, 14.733], [9.867, 9.682, 14.104], [4.168, 5.593, 17.823], [10.315, 1.106, 12.906], [3.877, 0.1, 14.983], [6.316, 1.213, 16.148], [7.921, 4.775, 16.502], [9.622, 6.315, 11.808], [4.927, 3.315, 13.808], [9.254, 8.45, 15.65], [8.518, 8.097, 17.221]]}, "run_times": ["melt and quench of 2 cells with the learned potential PET-MAD, 64 runs (172 atoms): 2,809 to 6,011 s each on 4 vCPUs (AMD EPYC, Intel Xeon).", "r²SCAN relaxation, 128 runs (172 atoms): 131 to 934 s each on 16 vCPUs (AMD EPYC, Intel Xeon).", "HSE06 single point, 4 runs (172 atoms): 763 to 1,164 s each on 16 vCPUs (Intel Xeon)."]}